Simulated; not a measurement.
{"formula": "RbTa(PO4)2", "space_group": "C2/m", "property": "shifts of the vibrations at Γ with pressure", "method": {"name": "harmonic modes at Γ, from force constants by perturbation theory in r²SCAN, in cells with 2% less and more volume, with the shape and atoms relaxed", "program": "The DFT code, with our own scripts for the modes and their slopes", "known_error": "In our tests on 14 insulators without moments, half of 62 measured slopes, all under 10 cm⁻¹ per GPa, were met within 0.4, and nine in ten within 1.1."}, "notes": ["A Grüneisen parameter is −d ln ν/d ln V, and a slope is that times the frequency over the bulk modulus, both at zero pressure and 0 K.", "Under 50 cm⁻¹ neither a Grüneisen parameter nor a slope counts as a value, since a small error in the forces can change them much.", "In our tests, two codes' Grüneisen parameters differed by up to 0.15 for lines above 170 cm⁻¹, and mostly by up to 0.4 for those from 90 to 150, and none under 90 was compared. For a line near 90 cm⁻¹ that pressure softens fast, they were −5.9 and −4.4.", "Polar modes are taken at their transverse frequencies.", "The cell's angles change too, so the axes' changes needn't add up to the volume's.", "Wavevectors q are in the reciprocal axes of the conventional cell.", "The values leave out spin–orbit coupling.", "The remaining notes are on the crystal's structure and ground state.", "In a wide-gap oxide of Ti, V, Nb, Ta, Mo or W, the gap in r²SCAN is typically 0 to 15% below the measured edge of absorption, by our tests."], "caution": "Some of these results are doubtful; see the notes after them.", "values": {"highest_mode_slope_cm-1_per_GPa": 6.1, "highest_mode_gruneisen_parameter": 0.11, "least_gruneisen_parameter_of_modes_from_50_cm-1": -1.0, "modes": [{"frequency_cm-1": 40, "symmetry": "Bg", "allowed_in": "Raman", "gruneisen_parameter": null, "slope_cm-1_per_GPa": null, "kinetic_energy_and_motion": "O 100%; turns PO₄ groups"}, {"frequency_cm-1": 52, "symmetry": "Au", "allowed_in": "infrared", "gruneisen_parameter": 6.6, "slope_cm-1_per_GPa": 14.4, "kinetic_energy_and_motion": "Rb 81%"}, {"frequency_cm-1": 53, "symmetry": "Bu", "allowed_in": "infrared", "gruneisen_parameter": 3.6, "slope_cm-1_per_GPa": 8.1, "kinetic_energy_and_motion": "Rb 80%"}, {"frequency_cm-1": 85, "symmetry": "Bu", "allowed_in": "infrared", "gruneisen_parameter": 5.1, "slope_cm-1_per_GPa": 18.4, "kinetic_energy_and_motion": "Rb 81%"}, {"frequency_cm-1": 126, "symmetry": "Bg", "allowed_in": "Raman", "gruneisen_parameter": 3.3, "slope_cm-1_per_GPa": 17.6, "kinetic_energy_and_motion": "O 87%; turns PO₄ groups"}, {"frequency_cm-1": 134, "symmetry": "Ag", "allowed_in": "Raman", "gruneisen_parameter": 1.6, "slope_cm-1_per_GPa": 8.8, "kinetic_energy_and_motion": "O 87%; turns PO₄ groups"}, {"frequency_cm-1": 150, "symmetry": "Au", "allowed_in": "infrared", "gruneisen_parameter": -1.0, "slope_cm-1_per_GPa": -6.3, "kinetic_energy_and_motion": "O 94%; turns PO₄ groups"}, {"frequency_cm-1": 154, "symmetry": "Bu", "allowed_in": "infrared", "gruneisen_parameter": 0.0, "slope_cm-1_per_GPa": -0.3, "kinetic_energy_and_motion": "O 87%; turns PO₄ groups"}, {"frequency_cm-1": 226, "symmetry": "Ag", "allowed_in": "Raman", "gruneisen_parameter": 0.35, "slope_cm-1_per_GPa": 3.3, "kinetic_energy_and_motion": "O 77%, P 23%; shifts PO₄ groups"}, {"frequency_cm-1": 226, "symmetry": "Au", "allowed_in": "infrared", "gruneisen_parameter": 0.28, "slope_cm-1_per_GPa": 2.6, "kinetic_energy_and_motion": "O 95%; turns PO₄ groups"}, {"frequency_cm-1": 232, "symmetry": "Bu", "allowed_in": "infrared", "gruneisen_parameter": -0.04, "slope_cm-1_per_GPa": -0.4, "kinetic_energy_and_motion": "O 46%, Ta 45%"}, {"frequency_cm-1": 235, "symmetry": "Bg", "allowed_in": "Raman", "gruneisen_parameter": 0.81, "slope_cm-1_per_GPa": 8.1, "kinetic_energy_and_motion": "O 91%"}, {"frequency_cm-1": 245, "symmetry": "Au", "allowed_in": "infrared", "gruneisen_parameter": 0.4, "slope_cm-1_per_GPa": 4.2, "kinetic_energy_and_motion": "O 62%, Ta 36%"}, {"frequency_cm-1": 338, "symmetry": "Ag", "allowed_in": "Raman", "gruneisen_parameter": 0.87, "slope_cm-1_per_GPa": 12.3, "kinetic_energy_and_motion": "O 72%, P 28%; shifts PO₄ groups"}, {"frequency_cm-1": 352, "symmetry": "Bu", "allowed_in": "infrared", "gruneisen_parameter": 0.39, "slope_cm-1_per_GPa": 5.7, "kinetic_energy_and_motion": "O 49%, Ta 41%"}, {"frequency_cm-1": 384, "symmetry": "Bu", "allowed_in": "infrared", "gruneisen_parameter": 0.16, "slope_cm-1_per_GPa": 2.6, "kinetic_energy_and_motion": "O 98%; bends PO₄ groups"}, {"frequency_cm-1": 393, "symmetry": "Au", "allowed_in": "infrared", "gruneisen_parameter": 0.44, "slope_cm-1_per_GPa": 7.3, "kinetic_energy_and_motion": "O 96%; bends PO₄ groups"}, {"frequency_cm-1": 421, "symmetry": "Ag", "allowed_in": "Raman", "gruneisen_parameter": 0.14, "slope_cm-1_per_GPa": 2.4, "kinetic_energy_and_motion": "O 98%; bends PO₄ groups"}, {"frequency_cm-1": 451, "symmetry": "Bg", "allowed_in": "Raman", "gruneisen_parameter": 0.29, "slope_cm-1_per_GPa": 5.5, "kinetic_energy_and_motion": "O 100%; bends PO₄ groups"}, {"frequency_cm-1": 508, "symmetry": "Bu", "allowed_in": "infrared", "gruneisen_parameter": 0.0, "slope_cm-1_per_GPa": 0.0, "kinetic_energy_and_motion": "O 68%, P 31%; bends PO₄ groups"}, {"frequency_cm-1": 538, "symmetry": "Ag", "allowed_in": "Raman", "gruneisen_parameter": 0.04, "slope_cm-1_per_GPa": 1.0, "kinetic_energy_and_motion": "O 73%, P 27%; bends PO₄ groups"}, {"frequency_cm-1": 591, "symmetry": "Bg", "allowed_in": "Raman", "gruneisen_parameter": 0.03, "slope_cm-1_per_GPa": 0.7, "kinetic_energy_and_motion": "O 50%, P 50%; bends PO₄ groups"}, {"frequency_cm-1": 600, "symmetry": "Au", "allowed_in": "infrared", "gruneisen_parameter": 0.02, "slope_cm-1_per_GPa": 0.5, "kinetic_energy_and_motion": "O 54%, P 41%; bends PO₄ groups"}, {"frequency_cm-1": 628, "symmetry": "Bu", "allowed_in": "infrared", "gruneisen_parameter": 0.2, "slope_cm-1_per_GPa": 5.2, "kinetic_energy_and_motion": "O 53%, P 42%; bends PO₄ groups"}, {"frequency_cm-1": 632, "symmetry": "Ag", "allowed_in": "Raman", "gruneisen_parameter": 0.28, "slope_cm-1_per_GPa": 7.6, "kinetic_energy_and_motion": "O 60%, P 40%; bends PO₄ groups"}, {"frequency_cm-1": 896, "symmetry": "Au", "allowed_in": "infrared", "gruneisen_parameter": 0.09, "slope_cm-1_per_GPa": 3.4, "kinetic_energy_and_motion": "O 65%, P 35%; stretches P–O antisymmetrically"}, {"frequency_cm-1": 896, "symmetry": "Bu", "allowed_in": "infrared", "gruneisen_parameter": 0.1, "slope_cm-1_per_GPa": 3.9, "kinetic_energy_and_motion": "O 71%, P 29%; stretches P–O antisymmetrically"}, {"frequency_cm-1": 927, "symmetry": "Bg", "allowed_in": "Raman", "gruneisen_parameter": 0.13, "slope_cm-1_per_GPa": 5.1, "kinetic_energy_and_motion": "O 72%, P 28%; stretches P–O antisymmetrically"}, {"frequency_cm-1": 935, "symmetry": "Ag", "allowed_in": "Raman", "gruneisen_parameter": 0.17, "slope_cm-1_per_GPa": 6.5, "kinetic_energy_and_motion": "O 75%, P 25%; stretches P–O antisymmetrically"}, {"frequency_cm-1": 1039, "symmetry": "Bu", "allowed_in": "infrared", "gruneisen_parameter": -0.03, "slope_cm-1_per_GPa": -1.3, "kinetic_energy_and_motion": "O 97%; stretches P–O symmetrically"}, {"frequency_cm-1": 1093, "symmetry": "Ag", "allowed_in": "Raman", "gruneisen_parameter": 0.0, "slope_cm-1_per_GPa": 0.0, "kinetic_energy_and_motion": "O 100%; stretches P–O symmetrically"}, {"frequency_cm-1": 1229, "symmetry": "Bu", "allowed_in": "infrared", "gruneisen_parameter": 0.14, "slope_cm-1_per_GPa": 7.0, "kinetic_energy_and_motion": "O 59%, P 41%; stretches P–O antisymmetrically"}, {"frequency_cm-1": 1295, "symmetry": "Ag", "allowed_in": "Raman", "gruneisen_parameter": 0.11, "slope_cm-1_per_GPa": 6.1, "kinetic_energy_and_motion": "O 57%, P 43%; stretches P–O antisymmetrically"}], "bulk_modulus_GPa": 24, "percent_change_of_axes_for_1_percent_of_volume": {"a": 0.3, "b": 0.03, "c": 0.65}}, "structure": {"cell": {"a": 8.641, "b": 5.24, "c": 8.418, "beta": 93.38}, "sites": [["Rb", "2a", 0, 0, 0], ["Ta", "2c", 0, 0, 0.5], ["P", "4i", 0.3578, 0, 0.7027], ["O", "4i", 0.2149, 0, 0.5807], ["O", "4i", 0.3182, 0, 0.8708], ["O", "8j", 0.0446, 0.2632, 0.3416]], "relaxed_in": "r²SCAN", "starting_structure": "a calculated one from the Materials Project"}, "ground_state": {"method": "r²SCAN", "program": "dft", "energy_above_hull_meV_per_atom": 0, "magnetic_order": "none"}, "notes_on_the_results": {"notes": ["Its harmonic spectrum, by frozen waves, has a mode of 30i cm⁻¹ at the zone-boundary point q = (1, 0, 0), so the crystal may distort at 0 K, and all of this is for the undistorted structure."]}, "run_times": {"this_property": ["r²SCAN relaxation in a fixed cell, 7 runs (12 atoms, 243 k-points): from 12 s (2 steps) to 18 s (6 steps) on 16 vCPUs (AMD EPYC), summing to 1.8 min.", "r²SCAN DFPT Γ-point phonons with their ground state, 3 runs (12 atoms, 48 k-points): 14 to 24 s each on 16 vCPUs, summing to 55 s.", "Together these used 44 vCPU-minutes."]}}